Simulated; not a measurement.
{"formula": "NaO3", "space_group": "Imm2", "property": "Bader charges", "method": {"name": "r²SCAN, with Bader's analysis of the density", "program": "our DFT code", "known_error": "In our tests on over 100 crystals, our DFT code's and VASP's mean charges of an element differed by 0.01 e in the median, and by about 0.3 e at most, in perchlorates, where our DFT code's match a calculation with all the electrons."}, "notes": ["Sites are numbered by element in the order of the structure's list, and are given only where an element's atoms differ by 0.05 e or more.", "A Bader charge is not an oxidation state: in a salt it's usually smaller, and in an alloy it also counts how the atoms share the space.", "Our own script averages the atoms' charges, and gives any maximum of the density on a bond between two like atoms of a non-metal or metalloid to those atoms.", "The remaining notes are on the crystal's structure and ground state.", "r²SCAN can choose the wrong magnetic order, or give one to a crystal that really has none."], "caution": "The crystal's structure or ground state is in some doubt; see the notes after the results.", "values": {"mean_charges_e": {"Na": 0.89, "O": -0.3}, "charges_of_unlike_sites_e": {"O1": 0.04, "O2": -0.47}, "mean_basin_volumes_Å3": {"Na": 8.5, "O": 14.4}}, "structure": {"cell": {"a": 3.433, "b": 5.307, "c": 5.684}, "sites": [["Na", "2a", 0, 0, 0], ["O", "2a", 0, 0, 0.4871], ["O", "4d", 0, 0.21, 0.6186]], "relaxed_in": "r²SCAN", "starting_structure": "a measured one from the Crystallography Open Database"}, "ground_state": {"method": "r²SCAN", "program": "our DFT code", "energy_above_hull_meV_per_atom": 31, "magnetic_order": "antiferromagnetic"}, "notes_on_the_results": {"notes": ["The remaining notes are on the crystal's structure and ground state.", "Where a spin is spread over several atoms, as here, the gap in r²SCAN was typically about half of HSE06's in our tests."]}, "run_times": {"this_property": ["Our DFT code, r²SCAN single point with Bader charges (8 atoms, 384 k-points, spin-polarised): 14 s on 16 vCPUs (AMD EPYC)."]}}